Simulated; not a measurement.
{"formula": "Sr2Pd", "space_group": "C2/m", "property": "one free layer's structure and bands, and the energy to peel it off the crystal", "method": {"name": "r²SCAN+rVV10", "program": "dft", "known_error": "Layers with moments or a Hubbard U are all but untested against measurement, and in our tests of r²SCAN+rVV10 on others its exfoliation energies lay within the wide scatter of measurements for three crystals and 35% under the one measurement for a fourth, and of gapless layers only graphene has been compared, whose work function it put 0.3 eV too low."}, "notes": ["The layer's values leave out spin–orbit coupling.", "r²SCAN can give a metal moments that the real one lacks, so the layer's may be false, and so may the bands that it has with them.", "The layer was relaxed with about 14 Å of vacuum between its images, keeping its symmetry, and wasn't tested for distortions or unstable vibrations. Its cell is converged to about 0.3% by its stress, with any steps made between relaxations in fixed cells.", "The space group and the ground state are the bulk crystal's, as are the sizes of the errors in the later notes, though their warnings about the method hold for the layer too."], "caution": "Some of these results are doubtful; see the notes after them.", "structure": {"free_layer": {"layer_group_in_its_standard_setting": "c2/m11", "cell": {"a": 4.165, "b": 7.709, "gamma": 105.67}, "columns": ["element", "x", "y", "height_Å"], "atoms": [["Sr", 0.5368, 0.0737, -1.77], ["Sr", 0.2772, 0.5544, -1.552], ["Sr", 0.7228, 0.4456, 1.552], ["Sr", 0.4632, 0.9263, 1.77], ["Pd", 0.9058, 0.8115, -0.306], ["Pd", 0.0942, 0.1885, 0.306]], "relaxed_in": "r²SCAN+rVV10"}, "bulk_crystal": {"cell": {"a": 14.139, "b": 4.155, "c": 9.288, "beta": 128.42}, "sites": [["Sr", "4i", 0.074, 0, 0.3853], ["Sr", "4i", 0.3179, 0, 0.9099], ["Pd", "4i", 0.389, 0, 0.3179]], "relaxed_in": "r²SCAN+rVV10", "starting_structure": "a calculated one from the Alexandria database"}}, "values": {"exfoliation_energy_meV_per_Å2": 47.7, "exfoliation_energy_meV_per_atom": 244, "layer_band_gap_eV": 0.0, "layer_states_at_fermi_level_per_eV_per_atom": 0.51, "layer_work_function_eV": 2.73, "layer_magnetic_order": "ferromagnetic", "layer_net_moment_μB_per_formula_unit": 0.24, "layer_thickness_between_outermost_nuclei_Å": 3.54, "layer_strain_when_freed_percent": {"least": 0.2, "greatest": 0.4}, "layer_spacing_in_the_crystal_Å": 6.96, "shortest_contact_between_layers_Å": 4.31}, "ground_state": {"method": "r²SCAN+rVV10", "program": "dft", "energy_above_hull_meV_per_atom": 14, "magnetic_order": "none"}, "notes_on_the_results": {"notes": ["Those differ slightly, which adds to the error of any difference between the runs, and can by itself fail a check.", "Unlike the crystal, the free layer has moments, from a start with parallel spins, which alone was tried.", "The shortest contact between the crystal's layers is Sr–Sr, which may be partly a chemical bond, unlike those in the van der Waals crystals of our tests.", "The remaining notes are on the crystal's structure and ground state.", "Only estimates put some other structures of this formula higher, so one may still be lower. They rest partly on a stored DFT result in the DFT code's r²SCAN, shifted by a fit to the scale of the DFT code's r²SCAN+rVV10, and partly on structures that a learned potential relaxed, and DFT didn't."]}, "run_times": {"this_property": ["r²SCAN+rVV10 single point, 8 runs (6 atoms, 1,040 k-points): 19 to 29 s each on 16 vCPUs (AMD EPYC), summing to 3.2 min.", "r²SCAN+rVV10 single point (6 atoms, 104 k-points, cell with vacuum): 56 s on 4 vCPUs (AMD EPYC).", "r²SCAN+rVV10 single point, 3 runs (6 atoms, 104 k-points, spin-polarised, cell with vacuum): 59 to 75 s each on 16 vCPUs (AMD EPYC), summing to 3.3 min.", "r²SCAN+rVV10 relaxation in a fixed cell, 5 runs (6 atoms, 104 k-points, spin-polarised, cell with vacuum): from 91 s (4 steps) to 2.9 min (3 steps) on 16 vCPUs, summing to 10 min.", "r²SCAN+rVV10 single point with band energies (6 atoms, 104 k-points, bands at 125 k-points, spin-polarised, cell with vacuum): 91 s on 16 vCPUs (AMD EPYC).", "Together these used 5.0 vCPU-hours."]}}